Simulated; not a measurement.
{"formula": "Mg(VO)2(PO4)2", "space_group": "P2_1/c", "property": "electric field gradients and quadrupole couplings", "method": {"name": "r²SCAN+U (U = 1 eV on V)", "program": "dft", "known_error": "In our tests on 74 crystals, none a known magnet or with a U, 83 quadrupole couplings lay typically 10% from the measured ones, but small ones can be far off, and in four salts with nearly degenerate d orbitals Fe's Mössbauer splittings were mostly 1.6 to 3 times too large."}, "notes": ["The gradients are for atoms at rest. Vzz is the tensor's principal value of largest size. A coupling is the size of eQVzz/h, for the isotope's tabulated quadrupole moment Q (Stone, IAEA, INDC(NDS)-0833, 2021). A site's number counts its element's sites in the structure's order.", "The gradients are those of the magnetic state, whose order, uneven filling of the orbitals or slight distortion can give a site a gradient or an asymmetry that the structure's symmetry forbids. Where it makes a site's atoms differ, the largest is given. An NQR line leaves out the hyperfine field of that order, which would split it.", "The remaining notes are on the crystal's structure and ground state.", "r²SCAN+U can choose the wrong magnetic order, or give one to a crystal that really has none.", "A U can give moments to a compound with one d electron that really has none, as it does the metal SrVO₃, and VO₂, whose ions really pair."], "caution": "Some of these results are doubtful; see the notes after them.", "values": {"sites": {"Mg": {"Vzz_1e21_V_per_m2": -0.95, "asymmetry": 0.43, "isotope": "25Mg", "quadrupole_coupling_size_MHz": 4.6, "highest_NQR_line_MHz": 1.33}, "V": {"Vzz_1e21_V_per_m2": 6.96, "asymmetry": 0.26, "Vzz_axis": "towards a neighbouring O", "isotope": "51V", "quadrupole_coupling_size_MHz": 8.75, "highest_NQR_line_MHz": 1.86}, "P": {"Vzz_1e21_V_per_m2": -1.24, "asymmetry": 0.69}, "O1": {"Vzz_1e21_V_per_m2": 9.69, "asymmetry": 0.5, "isotope": "17O", "quadrupole_coupling_size_MHz": 6.0, "highest_NQR_line_MHz": 1.72}, "O2": {"Vzz_1e21_V_per_m2": 9.8, "asymmetry": 0.53, "isotope": "17O", "quadrupole_coupling_size_MHz": 6.07, "highest_NQR_line_MHz": 1.73}, "O3": {"Vzz_1e21_V_per_m2": 1.24, "asymmetry": 0.99, "isotope": "17O", "quadrupole_coupling_size_MHz": 0.768, "highest_NQR_line_MHz": 0.204}, "O4": {"Vzz_1e21_V_per_m2": 10.4, "asymmetry": 0.31, "isotope": "17O", "quadrupole_coupling_size_MHz": 6.42, "highest_NQR_line_MHz": 1.89}, "O5": {"Vzz_1e21_V_per_m2": 9.78, "asymmetry": 0.1, "isotope": "17O", "quadrupole_coupling_size_MHz": 6.05, "highest_NQR_line_MHz": 1.81}}}, "structure": {"cell": {"a": 6.326, "b": 7.325, "c": 7.367, "beta": 90.28}, "sites": [["Mg", "2a", 0, 0, 0], ["V", "4e", 0.2588, 0.2197, 0.6702], ["P", "4e", 0.2503, 0.6211, 0.8741], ["O", "4e", 0.0582, 0.7489, 0.382], ["O", "4e", 0.2208, 0.0051, 0.2073], ["O", "4e", 0.2318, 0.1621, 0.8857], ["O", "4e", 0.2621, 0.508, 0.0471], ["O", "4e", 0.4438, 0.744, 0.8542]], "relaxed_in": "r²SCAN+U (U = 1 eV on V)", "starting_structure": "a guess, made by putting other elements into another crystal's structure, and relaxing or resizing it with learned potentials"}, "ground_state": {"method": "r²SCAN+U", "program": "dft", "energy_above_hull_meV_per_atom": 0, "magnetic_order": "antiferromagnetic"}, "notes_on_the_results": {"notes": ["By Löwdin's projections, V's d orbitals hold 3.15 electrons, and dxy + dx²−y² − (dxz + dyz)/2 − dz² is +0.41, with z along the axis of Vzz. These counts move charge from anions to cations, so they compare only between sites with like neighbours, and to about 0.03 electron. A positive imbalance makes Vzz more positive, but uneven p orbitals, which aren't counted, often outweigh it.", "Where the asymmetry is near 1, Vzz's sign and axis say little.", "The remaining notes are on the crystal's structure and ground state.", "The electrons with a U may settle in several states, and this is the lowest that a search found in this cell."]}, "run_times": {"this_property": ["r²SCAN+U single point with electric field gradients (30 atoms, 108 k-points, spin-polarised): 61 s on 16 vCPUs (AMD EPYC).", "r²SCAN+U single point (30 atoms, 108 k-points, spin-polarised): 87 s on 16 vCPUs (AMD EPYC).", "Together these used 39 vCPU-minutes."]}}